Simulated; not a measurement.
{"formula": "AgIn5S8", "space_group": "P-42m", "property": "effective masses", "method": {"name": "r²SCAN+rVV10 without spin–orbit coupling or phonons, as the bare bands' conductivity masses, averaged over each edge's carriers at 300 K", "program": "The DFT code and BoltzTraP2 26.3.1", "known_error": "In our tests against HSE06 with spin–orbit coupling, r²SCAN's mean masses were 8% off for the electrons of 12 semiconductors and 13% off for the holes of nine, which were mostly too light."}, "notes": ["A carrier's mass is the harmonic mean over directions.", "The distance to the next band is the least at one k-point, among the states within 0.1 eV of the edge.", "Spin–orbit coupling on its heavy atoms can change the masses markedly.", "Spin–orbit coupling splits a degenerate valence top, and can make the holes' density-of-states mass lighter.", "Values are capped at 50 mₑ. A heavier mass is only rough, and the interpolation's noise can make it far too light.", "The remaining notes are on the crystal's structure and ground state.", "r²SCAN+rVV10 puts Cu's and Ag's filled d levels too high, so such a compound's gap is typically 0.6 to 1.1 eV too narrow, and can close."], "values": {"electron_mass_mₑ": 0.21, "electron_masses_by_direction_mₑ": {"in the ab plane": 0.21, "along c": 0.22}, "electron_density_of_states_mass_mₑ": 0.2, "effective_density_of_conduction_states_at_300_K_per_cm3": 2.3e+18, "conduction_bottom_at": "Γ", "distance_to_the_next_conduction_band_eV": 1.39, "hole_mass_mₑ": 1.5, "hole_masses_by_direction_mₑ": {"in the ab plane": 0.99, "along c": "over 50"}, "hole_density_of_states_mass_mₑ": 5.3, "effective_density_of_valence_states_at_300_K_per_cm3": 3e+20, "valence_top_at": "A", "distance_to_the_next_valence_band_eV": 0.0}, "measured": ["Measured on AgIn5S8 (alloy, Fd-3m): electron mass 0.2 m_e (fit to temperature-dependent Hall data)."], "structure": {"cell": {"a": 5.57, "c": 11.335}, "sites": [["Ag", "1a", 0, 0, 0], ["In", "1b", 0.5, 0.5, 0.5], ["In", "4m", 0, 0.5, 0.2463], ["S", "4n", 0.2307, 0.2307, 0.3866], ["S", "4n", 0.271, 0.271, 0.8784]], "relaxed_in": "r²SCAN+rVV10", "starting_structure": "a calculated one from the Open Quantum Materials Database"}, "ground_state": {"method": "r²SCAN+rVV10", "program": "dft", "energy_above_hull_meV_per_atom": 64, "magnetic_order": "none"}, "notes_on_the_results": {"notes": ["Holes, whose edge lies at A: 0.99 mₑ in the ab plane and 160 along c, with a harmonic mean of 1.48. Their density-of-states mass, with all bands and valleys, is 5.25 mₑ. Two bands meet at the edge, to within 5 meV.", "The remaining notes are on the crystal's structure and ground state.", "The crystal lies 64 meV per atom above another structure of this formula, one from the Materials Project in space group F-43m."]}, "run_times": {"this_property": ["r²SCAN+rVV10 single point with band energies, 2 runs (14 atoms, 32 k-points): 13 s (bands at 1 k-point) and 25 s (bands at 26 k-points) on 4 vCPUs (AMD EPYC).", "r²SCAN+rVV10 single point with band energies, 5 runs (14 atoms, 32 k-points): from 19 s (bands at 249 k-points) to 28 s (bands at 320 k-points) on 16 vCPUs (AMD EPYC), summing to 1.9 min.", "BoltzTraP2, band interpolation and Boltzmann transport (14 atoms, 4 bands, 620 irreducible k-points): 11 s on 4 vCPUs (AMD EPYC).", "Together these used 34 vCPU-minutes."]}}